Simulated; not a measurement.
{"formula": "MgHf2Pt2", "space_group": "P4/mbm", "property": "relaxed structure and formation energy", "method": {"name": "r²SCAN", "program": "dft", "known_error": "On alloys and other crystals with few anions or none in our tests, it missed measured formation enthalpies by 0.05 eV per atom and volumes by 1.5% on average."}, "notes": ["A learned potential took the relaxation's first steps, and DFT finished it. No distortion of lower symmetry was looked for, except any that an order of spins or orbitals brings, so the crystal may be unstable against one.", "The values with spin–orbit coupling rest on a further run, with no atom moved. All the others leave it out.", "The hull is built from a list of measured and predicted phases of these elements, in the same method. Most of those were relaxed by a learned potential and then loosely by DFT, which in a few left the potential's cell as it was.", "In our tests the cohesive energies of 22 transition metals missed by 0.4 eV per atom on average, and a compound carries its elements' errors in proportion.", "The states at the Fermi level are averaged over about 0.1 eV.", "The formation energy is relative to hcp Mg, hcp Hf and fcc Pt.", "Our list of phases has no other structure of this formula, so none was compared."], "values": {"formation_energy_eV_per_atom": -0.966, "energy_above_hull_meV_per_atom": 42, "cohesive_energy_eV_per_atom": 6.12, "band_gap_eV": 0.0, "states_at_fermi_level_per_eV_per_atom": 0.63, "unenhanced_sommerfeld_coefficient_mJ_per_K2_per_mol_of_atoms": 1.49, "density_g_per_cm3": 13.45, "volume_Å3_per_atom": 19.06, "magnetic_order": "none", "formation_energy_with_spin_orbit_eV_per_atom": -0.961, "band_gap_with_spin_orbit_eV": 0.0, "states_at_fermi_level_with_spin_orbit_per_eV_per_atom": 0.58, "dimensions_of_bonding": 3, "is_polar": false, "nearest_neighbours_Å": {"Hf–Pt": 2.73, "Mg–Pt": 2.96}, "neighbours": {"Mg": "4 Pt at 2.96 Å, 8 Hf at 3.28 Å and 2 Mg at 3.31 Å", "Hf": "6 Pt (2 at 2.73 and 4 at 2.81 Å), 4 Mg at 3.28 Å and 3 Hf (2 at 3.31 and 1 at 3.52 Å)", "Pt": "6 Hf (2 at 2.73 and 4 at 2.81 Å), 1 Pt at 2.87 Å and 2 Mg at 2.96 Å"}, "lowest_mixture_of_other_formulas": [{"formula": "Mg2Hf3Pt3", "space_group": "P6_3/mcm", "share_of_atoms": 0.8, "formation_energy_eV_per_atom": -0.954, "structure_is_by_analogy": true}, {"formula": "HfPt", "space_group": "Cmcm", "share_of_atoms": 0.2, "formation_energy_eV_per_atom": -1.221, "structure_is_from": "the Materials Project"}], "energy_above_that_mixture_meV_per_atom": 42}, "structure": {"cell": {"a": 7.583, "c": 3.314}, "sites": [["Mg", "2a", 0, 0, 0], ["Hf", "4h", 0.1642, 0.6642, 0.5], ["Pt", "4g", 0.3661, 0.8661, 0]], "relaxed_in": "r²SCAN", "before_relaxation": {"source": "a calculated one, made by putting other elements into a structure from the Materials Project or the Crystallography Open Database and relaxing it with the learned potential PET-OMat", "space_group": "P4/mbm", "cell": {"a": 7.568, "c": 3.373}, "sites": [["Mg", "2a", 0, 0, 0], ["Hf", "4h", 0.1644, 0.6644, 0.5], ["Pt", "4g", 0.3659, 0.8659, 0]]}}, "notes_on_the_results": {"notes": ["The relaxed crystal is itself among the listed phases, one from Alexandria.", "No lower state came from starting with parallel or opposed spins."]}, "run_times": {"relaxation_and_ground_state": ["The learned potential PET-MAD, first guess at the structure, which DFT may not use (10 atoms): 13 s on 4 vCPUs (AMD EPYC).", "r²SCAN single point, 8 runs (10 atoms): from 28 s (192 k-points, light settings) to 2.5 min (192 k-points, spin-polarised, light settings) on 4 vCPUs, summing to 8.9 min.", "r²SCAN single point, 3 runs (20 atoms, 96 k-points, spin-polarised, light settings): 77 s to 2.1 min each on 16 vCPUs (AMD EPYC), summing to 4.8 min.", "r²SCAN relaxation (10 atoms, 192 k-points, 6 steps): 3.4 min on 4 vCPUs (Intel Xeon).", "r²SCAN single point with band energies (10 atoms, 224 k-points, bands at 138 k-points): 23 s on 16 vCPUs (AMD EPYC).", "r²SCAN single point with density of states (10 atoms, 108 k-points, 864-point k-mesh for the density of states): 43 s on 4 vCPUs (Intel Xeon).", "r²SCAN+SOC single point with density of states (10 atoms, 108 k-points, 864-point k-mesh for the density of states): 2.3 min on 16 vCPUs (Intel Xeon).", "Together these used 2.9 vCPU-hours."]}}